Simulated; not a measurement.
{"formula": "KBrF4", "space_group": "I4/mcm", "property": "lattice thermal conductivity", "of": {"temperature_K": 300}, "method": {"name": "the phonons' Boltzmann equation with three-phonon, four-phonon and isotope scattering, and wave-like tunnelling between branches, on forces from r²SCAN", "program": "The DFT code, phono3py 4.13 and FourPhonon 1.3, with our own scripts for the force constants", "known_error": "In our tests near 300 K, some in PBEsol, crystals that were too anharmonic for this method or had imaginary modes came out at 0.3 to 4 times the measured value."}, "notes": ["Wavevectors q are in the reciprocal axes of the conventional cell.", "The remaining notes are on the crystal's structure and ground state.", "The gap of a halide in r²SCAN is typically 25 to 35% too narrow, by our tests."], "caution": "Some of these results are doubtful; see the notes after them.", "structure": {"cell": {"a": 6.17, "c": 11.058}, "sites": [["K", "4a", 0, 0, 0.25], ["Br", "4d", 0, 0.5, 0], ["F", "16l", 0.1551, 0.6551, 0.1226]], "relaxed_in": "r²SCAN", "starting_structure": "a measured one from the Crystallography Open Database"}, "values": {"conductivity_W_per_m_K": null}, "ground_state": {"method": "r²SCAN", "program": "dft", "energy_above_hull_meV_per_atom": 0, "magnetic_order": "none"}, "notes_on_the_results": {"notes": ["The conductivity isn't settled, since at 300 K the calculated widths of its phonons are on average 9.7% of their frequencies, and we trust this perturbation theory only up to 8%. Without four-phonon scattering, whose calculated rates are unsure once they are so high, the mean width would be 4.7%. The fitted force constants give no imaginary phonon.", "The solution itself came to 1.23 W/(m K), as a mean over directions. That and the figures below may be far off, and count as no values. In our tests, crystals that were too anharmonic mostly came out at 0.4 to 0.9 times their measured conductivities, but CuI at 4 times. The force constants were fitted to the forces in 76 randomly displaced supercells, with Born charges found by perturbation theory with r²SCAN.", "By direction, the solution came to 1.19 W/(m K) in the plane of a and b, and 1.30 along c.", "The heat capacity is 2.10 MJ/(m³ K). In displacements as large as classical thermal motion's, the cubic forces are 20% of the harmonic ones. The strongest bonds set that figure, which says little of a loosely held atom. Over all the modes, most of which carry little heat, the phonons' widths are on average 9.7% of their frequencies, and would be 4.7% without four-phonon scattering. Four-phonon collisions make 31% of the scattering of those that carry the heat.", "Half of the heat is carried by phonons below 42 cm⁻¹, and nine tenths below 501, in a spectrum that reaches 579 and whose widest gap runs from 330 to 417. Half is carried by free paths of over 6.4 nm, in modes that hold 2.0% of the heat capacity. Half is carried by phonons that are faster than 1.8 km/s, and half by those that live longer than 3.3 ps. These medians follow whichever modes still carry the heat, so more scattering can raise them.", "By frequency, in steps of 100 cm⁻¹ from zero, the shares of the heat are 76, 6, 0, 0, 7 and 10%. By branch, counted from the lowest at each wavevector, the first 6 carry 28, 21, 19, 2, 2 and 0%, and the other 30 together 29%.", "These are the 8 modes with the largest shares of the heat on this mesh of 810 wavevectors, each with its number of equivalent wavevectors, its frequency, speed and lifetime, and their joint share: branch 3 at q = (1/9, 0, 0), ×4, 19 cm⁻¹, 3.1 km/s, 21 ps, 3.7%; branch 1 at q = (1/9, 0, 1/5), ×8, 13 cm⁻¹, 1.6 km/s, 36 ps, 2.8%; branch 3 at q = (1/9, 0, 1/5), ×8, 30 cm⁻¹, 3.4 km/s, 6.9 ps, 2.5%; branch 3 at q = (0, 0, 1/5), ×2, 21 cm⁻¹, 3.4 km/s, 18 ps, 1.9%; branch 1 at q = (1/9, 0, 0), ×4, 11 cm⁻¹, 1.9 km/s, 29 ps, 1.9%; branch 2 at q = (1/9, 0, 1/5), ×8, 17 cm⁻¹, 2.0 km/s, 13 ps, 1.7%; branch 2 at q = (1/9, 0, 0), ×4, 12 cm⁻¹, 2.0 km/s, 20 ps, 1.5%; branch 3 at q = (1/9, 1/9, 1/5), ×8, 37 cm⁻¹, 3.3 km/s, 4.6 ps, 1.4%. The modes nearest Γ also stand for the longer waves that the mesh misses, so their shares, and those of the lowest frequencies, depend on the mesh. The four-phonon rates are sampled at random, so the lifetime and share of a mode that is scattered mostly that way can be far off.", "It would be 51% higher without four-phonon scattering, the same with one isotope of each element, and the same by relaxation times, which treat every collision as resisting the flow. Tunnelling between modes gives 21% of it, or 0.26 W/(m K), which is left out of the shares of the heat above. Our own correction for the longest sound waves, which phono3py's mesh samples poorly, gives 8% of the conductivity. In grains of 100 nm, whose walls scatter every phonon, it is 1.10 W/(m K), or 89% as much. That includes 0.26 W/(m K) of tunnelling, which was calculated again with the walls' scattering added to the modes' widths. Of the heat in those grains, tunnelling aside, half is carried below 46 cm⁻¹ and nine tenths below 505, and the lowest three branches carry 64%. With tunnelling, the conductivity within such a grain is 1.07 W/(m K) along a, 1.07 along b and 1.16 along c. Tunnelling isn't calculated again for the mean values without four-phonon scattering and with one isotope of each element, but is held at 0.26 W/(m K).", "By the fitted force constants, the lowest optical mode at Γ is 75 cm⁻¹, moving the atoms mostly along c, with 54% of its kinetic energy on Br and 46% on F; and the lowest mode of the waves that double the cell, at q = (1/2, 0, 1/2), is 46 cm⁻¹, with 46% of its kinetic energy on F, 37% on Br and 18% on K. A mode can be low because its atoms are heavy, so these shares needn't show which atom is held most loosely.", "At 300 K its phonons are strongly damped. Heat then also shifts their frequencies, which is left out, and can change the value by a third or more.", "A separate calculation of its harmonic spectrum, by frozen waves, found no imaginary mode at its own wavevectors.", "The remaining notes are on the crystal's structure and ground state.", "Learned potentials relaxed some other structures of this formula and put them higher, and DFT didn't calculate them, so one may still be lower."]}, "run_times": {"this_property": ["Drawing of randomly displaced supercells: 1 s on 4 vCPUs (Intel Xeon).", "r²SCAN single point, 62 runs: from 10 s (36 atoms, 4 k-points) to 24 s (60 atoms, 4 k-points) on 4 vCPUs (AMD EPYC), summing to 18 min.", "r²SCAN single point, 18 runs: from 6 s (48 atoms, 2×2×2 k-mesh) to 11 s (60 atoms, 9 k-points) on 16 vCPUs (AMD EPYC), summing to 2.6 min.", "r²SCAN DFPT permittivity and Born charges with their ground state (12 atoms, 75 k-points, further k-points of its own for the field's response): 8 s on 16 vCPUs (AMD EPYC).", "phono3py and FourPhonon, phonon Boltzmann transport with three-phonon scattering and randomly sampled four-phonon processes, after a fit of force constants to given forces (12 atoms, 810 three-phonon q-points): 3.5 min on 16 vCPUs (AMD EPYC).", "Together these used 2.9 vCPU-hours."]}}